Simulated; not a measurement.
{"formula": "FeGa2Se4", "space_group": "P-42m", "property": "electric field gradients and quadrupole couplings", "method": {"name": "r²SCAN", "program": "dft", "known_error": "In our tests on 74 crystals, none a known magnet or with a U, 83 quadrupole couplings lay typically 10% from the measured ones, but small ones can be far off, and in four salts with nearly degenerate d orbitals Fe's Mössbauer splittings were mostly 1.6 to 3 times too large."}, "notes": ["The gradients are for atoms at rest. Vzz is the tensor's principal value of largest size. A coupling is the size of eQVzz/h, for the isotope's tabulated quadrupole moment Q (Stone, IAEA, INDC(NDS)-0833, 2021).", "The remaining notes are on the crystal's structure and ground state.", "r²SCAN can choose the wrong magnetic order, or give one to a crystal that really has none."], "caution": "The crystal's structure or ground state is in some doubt; see the notes after the results.", "structure": {"cell": {"a": 5.442, "c": 5.73}, "sites": [["Fe", "1a", 0, 0, 0], ["Ga", "2f", 0.5, 0, 0.5], ["Se", "4n", 0.2619, 0.2619, 0.2418]], "relaxed_in": "r²SCAN", "starting_structure": "a calculated one from the Materials Project"}, "values": {"sites": {"Fe": {"Vzz_1e21_V_per_m2": 13.7, "asymmetry": 0.04}, "Ga": {"Vzz_1e21_V_per_m2": 0.143, "asymmetry": 0.77, "Vzz_axis": "at right angles to c", "isotope": "69Ga", "quadrupole_coupling_size_MHz": 0.591, "highest_NQR_line_MHz": 0.324}, "Se": {"Vzz_1e21_V_per_m2": -21.3, "asymmetry": 0.58}}}, "ground_state": {"method": "r²SCAN", "program": "dft", "energy_above_hull_meV_per_atom": 3, "magnetic_order": "antiferromagnetic"}, "notes_on_the_results": {"notes": ["By Löwdin's projections, Ga's p orbital along the axis of Vzz holds 0.58 electrons, and the two across it 0.57 each on average. These counts move charge from anions to cations, so they compare only between sites with like neighbours, and to about 0.03 electron. So small an imbalance says little about the gradient.", "The gradients are those of the magnetic state, whose order, uneven filling of the orbitals or slight distortion can give a site a gradient or an asymmetry that the structure's symmetry forbids. Where it makes a site's atoms differ, the largest is given. Vzz runs from +0.121 to +0.143 at Ga. An NQR line leaves out the hyperfine field of that order, which would split it.", "The remaining notes are on the crystal's structure and ground state.", "Without a U, the gap in r²SCAN of a compound with moments on an open d shell can be several times too narrow."]}, "run_times": {"this_property": ["r²SCAN single point with electric field gradients (14 atoms, 128 k-points, spin-polarised): 41 s on 16 vCPUs (AMD EPYC).", "r²SCAN single point (14 atoms, 128 k-points, spin-polarised): 40 s on 16 vCPUs (Intel Xeon).", "Together these used 22 vCPU-minutes."]}}